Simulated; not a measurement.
{"material": "amorphous Si₀.₆Mg₀.₄O₁.₆ on GaN", "family": "amorphous insulators on GaN and silicon carbide", "design": {"channel": "GaN", "host": "Si", "guest": "Mg", "share": 0.4, "nitrogen": 0}, "what": "one cell of amorphous Si₀.₆Mg₀.₄O₁.₆", "formula": "Mg18O72Si27", "method": "Quenched from the melt with the learned potential PET-MAD, which also gave the vibrations, and relaxed with its cell in r²SCAN (our DFT code). The gap with vibrations is from one snapshot, so its difference from the gap at rest is noisy. A gap is at Γ. It passes over one filled level for every 20 anions, and up to as many empty ones that are spread over fewer than ten atoms. The optical permittivity is from r²SCAN in VASP.", "check_against_measurements": {"summary": "Barriers for holes were compared with 18 photoemission values from three groups, mostly of simple oxides on GaN. A change of insulator within one group's values was 0.63 eV off, against 1.03 eV for predicting no change, but among the metal oxides alone it was hardly better than predicting no change. Barriers for electrons failed the same check (1.6 eV off, no better than no change), and oxynitrides, the interface's own dipole and the other properties are unchecked.", "properties": {"barrier for holes": {"bar": "missed, with an error in a change of 0.63 eV, where 0.5 was allowed and predicting no change gives 1.03", "least_change_taken_as_resolved": "0.65 eV"}}, "failed": {"barrier for electrons": "an error in a change of 1.63 eV, against a bar of 0.50 and 1.60 for predicting no change"}}, "known_limit": "Against 12 measured cases on GaN and SiC, ten of this method's conduction edges were within about 0.8 eV, as often high as low. MgO's was about 3 eV too low, and that of an oxide of Al and Ti 1.5 eV too high. So a change in the barrier for electrons between insulators was no better than predicting none.", "caveats": ["By our own rule, a cell is partly crystallised if its cations' strongest Bragg peak is over half a perfect crystal's. Glassy ones have 0.15 to 0.4 of it, and some lie between.", "The hybrid's gaps of these glasses can miss those of real films by about 2 eV either way. Silica's is 9.9 eV against a measured 8.9 (Afanas'ev and Stesmans, 2000), and MgO's barriers on GaN are 2.3 eV for holes and 0.1 for electrons, against a measured 1.2 and 2.8 (Supardan and colleagues, 2019)."], "quench_ps": 14.4, "partly_crystallised": false, "density_g_cm3": 2.602, "optical_permittivity_zz": 2.398, "gap_ev": {"r2scan": 4.893, "hse06": 6.016, "dielectric_dependent_pbe0": 8.471, "dielectric_dependent_pbe0_with_vibrations": 8.214}, "cations": {"Mg": {"anions_around": 4.5, "median_bond_angstrom": 2.027}, "Si": {"anions_around": 4.0, "median_bond_angstrom": 1.626}}, "largest_force_left_ev_angstrom": 0.024, "structure_from_learned_potential": {"lattice_angstrom": [[11.467, 0.0, 0.0], [0.0, 11.467, 0.0], [0.0, 0.0, 11.467]], "sites_fractional": [["O", 0.07, 0.9021, 0.7624], ["O", 0.0331, 0.4063, 0.9668], ["O", 0.6835, 0.7767, 0.5889], ["O", 0.9789, 0.2972, 0.1587], ["Si", 0.1103, 0.8553, 0.8896], ["Si", 0.5485, 0.0441, 0.6644], ["Mg", 0.693, 0.4871, 0.7572], ["Si", 0.4692, 0.5095, 0.566], ["O", 0.8434, 0.5271, 0.0536], ["O", 0.0143, 0.8051, 0.9784], ["O", 0.0156, 0.0065, 0.3398], ["Si", 0.4839, 0.5314, 0.9958], ["Si", 0.7393, 0.7406, 0.7145], ["O", 0.9593, 0.691, 0.1683], ["Mg", 0.6299, 0.7417, 0.9857], ["Si", 0.0031, 0.8163, 0.1201], ["Mg", 0.4089, 0.9381, 0.9197], ["O", 0.9874, 0.5072, 0.3968], ["O", 0.824, 0.8967, 0.4391], ["Mg", 0.8135, 0.0034, 0.0381], ["O", 0.8513, 0.1648, 0.0244], ["Mg", 0.97, 0.1556, 0.41], ["O", 0.1276, 0.8418, 0.4205], ["Mg", 0.6887, 0.3537, 0.998], ["O", 0.7969, 0.5607, 0.2669], ["O", 0.0788, 0.2884, 0.4015], ["Mg", 0.7165, 0.2455, 0.3378], ["Si", 0.3543, 0.6119, 0.3498], ["O", 0.5502, 0.8855, 0.0211], ["O", 0.142, 0.5119, 0.7367], ["O", 0.3413, 0.2727, 0.2378], ["O", 0.3498, 0.1957, 0.4576], ["O", 0.1566, 0.9717, 0.9574], ["Mg", 0.3323, 0.1713, 0.7328], ["O", 0.6376, 0.7288, 0.8146], ["O", 0.4021, 0.6204, 0.9065], ["O", 0.7187, 0.0036, 0.889], ["O", 0.3978, 0.8353, 0.7736], ["O", 0.1883, 0.3873, 0.1253], ["Si", 0.8532, 0.2275, 0.1493], ["Si", 0.5688, 0.9881, 0.1174], ["Si", 0.237, 0.4453, 0.6597], ["O", 0.4627, 0.9899, 0.208], ["Si", 0.3214, 0.3947, 0.1716], ["O", 0.6478, 0.7694, 0.3585], ["O", 0.4669, 0.9516, 0.5969], ["O", 0.5542, 0.1038, 0.0293], ["O", 0.6976, 0.9907, 0.1685], ["Si", 0.7866, 0.9937, 0.7566], ["O", 0.2562, 0.9917, 0.2953], ["Si", 0.9129, 0.4852, 0.9387], ["Mg", 0.5785, 0.7045, 0.2273], ["Si", 0.0496, 0.4052, 0.4742], ["O", 0.2913, 0.7951, 0.5739], ["O", 0.4009, 0.7158, 0.2685], ["O", 0.0423, 0.0346, 0.5758], ["O", 0.3221, 0.1057, 0.8962], ["O", 0.2814, 0.3229, 0.7038], ["Si", 0.1794, 0.7386, 0.5053], ["Mg", 0.8162, 0.2465, 0.8004], ["O", 0.1228, 0.85, 0.1915], ["Si", 0.8324, 0.6312, 0.1493], ["O", 0.1235, 0.1279, 0.7886], ["Si", 0.184, 0.1055, 0.9181], ["O", 0.6591, 0.2305, 0.8726], ["O", 0.7504, 0.3454, 0.6703], ["O", 0.8177, 0.4012, 0.8793], ["O", 0.4827, 0.3746, 0.5275], ["Si", 0.613, 0.1047, 0.9024], ["O", 0.4575, 0.5817, 0.4442], ["O", 0.6853, 0.0222, 0.6579], ["O", 0.7727, 0.4501, 0.4611], ["Si", 0.4786, 0.2365, 0.4973], ["Mg", 0.8318, 0.9733, 0.2818], ["O", 0.5379, 0.6255, 0.0824], ["O", 0.5629, 0.5556, 0.6587], ["Mg", 0.9892, 0.6034, 0.6961], ["O", 0.1821, 0.4324, 0.5226], ["O", 0.2344, 0.6427, 0.4187], ["O", 0.8481, 0.1485, 0.2689], ["O", 0.2016, 0.7485, 0.8654], ["O", 0.2191, 0.6048, 0.0353], ["Si", 0.7406, 0.7817, 0.4575], ["Mg", 0.3841, 0.1144, 0.2995], ["Si", 0.8229, 0.3506, 0.553], ["Mg", 0.479, 0.6768, 0.7568], ["Mg", 0.981, 0.8906, 0.5044], ["Mg", 0.2524, 0.3149, 0.3899], ["O", 0.5678, 0.1973, 0.3984], ["O", 0.5182, 0.0489, 0.8065], ["O", 0.5845, 0.4712, 0.918], ["Si", 0.1308, 0.9342, 0.3095], ["Mg", 0.1333, 0.5437, 0.9036], ["O", 0.4982, 0.1722, 0.6277], ["O", 0.9115, 0.9177, 0.1405], ["Si", 0.2921, 0.7016, 0.9711], ["O", 0.9718, 0.5886, 0.8684], ["O", 0.2591, 0.0043, 0.6718], ["O", 0.879, 0.0944, 0.7584], ["O", 0.737, 0.3091, 0.1633], ["O", 0.8296, 0.2344, 0.4762], ["Mg", 0.3399, 0.8636, 0.198], ["Si", 0.3499, 0.8925, 0.6546], ["O", 0.0672, 0.7121, 0.5836], ["O", 0.1317, 0.1983, 0.009], ["O", 0.3349, 0.8197, 0.0313], ["Si", 0.1113, 0.0212, 0.6939], ["O", 0.8404, 0.6753, 0.4587], ["O", 0.323, 0.4874, 0.2828], ["Si", 0.083, 0.317, 0.0676], ["Si", 0.8507, 0.5506, 0.3961], ["O", 0.8227, 0.8568, 0.7462], ["O", 0.8107, 0.6199, 0.708], ["O", 0.4098, 0.4318, 0.067], ["O", 0.7356, 0.7244, 0.1153], ["O", 0.9597, 0.3929, 0.5855], ["O", 0.3478, 0.535, 0.6388]]}, "structure_after_r2scan": {"lattice_angstrom": [[11.585, 0.195, 0.016], [0.195, 11.386, 0.085], [0.016, 0.085, 11.363]], "sites_fractional": [["O", 0.0669, 0.9075, 0.7601], ["O", 0.0342, 0.409, 0.9626], ["O", 0.6825, 0.7792, 0.5899], ["O", 0.9788, 0.3005, 0.1569], ["Si", 0.1083, 0.859, 0.8885], ["Si", 0.5479, 0.0412, 0.6618], ["Mg", 0.6941, 0.4822, 0.7534], ["Si", 0.467, 0.507, 0.5645], ["O", 0.8477, 0.5287, 0.0555], ["O", 0.0179, 0.8007, 0.9777], ["O", 0.012, 0.0015, 0.338], ["Si", 0.4845, 0.5323, 0.9971], ["Si", 0.7395, 0.7375, 0.7151], ["O", 0.9588, 0.6892, 0.1723], ["Mg", 0.6329, 0.7369, 0.9891], ["Si", 0.0031, 0.8129, 0.1201], ["Mg", 0.4112, 0.9382, 0.9219], ["O", 0.989, 0.5051, 0.4112], ["O", 0.8247, 0.9005, 0.4423], ["Mg", 0.8135, 0.01, 0.0364], ["O", 0.8546, 0.1724, 0.0168], ["Mg", 0.9711, 0.151, 0.4143], ["O", 0.1435, 0.8521, 0.4228], ["Mg", 0.6884, 0.3552, 0.9969], ["O", 0.8041, 0.5554, 0.2734], ["O", 0.0797, 0.2816, 0.3999], ["Mg", 0.7155, 0.2392, 0.3312], ["Si", 0.3536, 0.6131, 0.3485], ["O", 0.5505, 0.8819, 0.0268], ["O", 0.14, 0.5178, 0.7329], ["O", 0.3395, 0.2742, 0.2353], ["O", 0.3521, 0.1935, 0.4553], ["O", 0.1448, 0.975, 0.9597], ["Mg", 0.3375, 0.1695, 0.7353], ["O", 0.6396, 0.7245, 0.8162], ["O", 0.4043, 0.6246, 0.9073], ["O", 0.7144, 0.0025, 0.8901], ["O", 0.4024, 0.838, 0.7764], ["O", 0.1854, 0.3926, 0.1254], ["Si", 0.8567, 0.2317, 0.1452], ["Si", 0.5688, 0.9878, 0.1191], ["Si", 0.2361, 0.4437, 0.6611], ["O", 0.4647, 0.9876, 0.2121], ["Si", 0.3188, 0.3987, 0.1689], ["O", 0.651, 0.7767, 0.3578], ["O", 0.4647, 0.9523, 0.5959], ["O", 0.5454, 0.1027, 0.0272], ["O", 0.697, 0.9978, 0.1666], ["Si", 0.784, 0.9886, 0.7578], ["O", 0.2495, 0.9988, 0.2793], ["Si", 0.9122, 0.4885, 0.9363], ["Mg", 0.5783, 0.7039, 0.2324], ["Si", 0.0494, 0.3933, 0.4808], ["O", 0.2962, 0.7908, 0.5804], ["O", 0.3997, 0.7187, 0.2685], ["O", 0.0413, 0.0427, 0.5707], ["O", 0.3164, 0.0972, 0.8955], ["O", 0.2819, 0.3234, 0.7165], ["Si", 0.1853, 0.7426, 0.5082], ["Mg", 0.8216, 0.2402, 0.8141], ["O", 0.1201, 0.8443, 0.1926], ["Si", 0.8348, 0.6291, 0.1547], ["O", 0.1182, 0.1323, 0.7871], ["Si", 0.1795, 0.1059, 0.917], ["O", 0.6577, 0.231, 0.8754], ["O", 0.7527, 0.3343, 0.6756], ["O", 0.8184, 0.4043, 0.8804], ["O", 0.4823, 0.3724, 0.5232], ["Si", 0.608, 0.1065, 0.9012], ["O", 0.4588, 0.5813, 0.4408], ["O", 0.6837, 0.017, 0.6576], ["O", 0.7767, 0.4564, 0.4771], ["Si", 0.4792, 0.2348, 0.4912], ["Mg", 0.8318, 0.9725, 0.2803], ["O", 0.5395, 0.6209, 0.0869], ["O", 0.5586, 0.5518, 0.658], ["Mg", 0.9892, 0.6143, 0.6942], ["O", 0.1804, 0.4205, 0.526], ["O", 0.2359, 0.6422, 0.4222], ["O", 0.8512, 0.1468, 0.2619], ["O", 0.2043, 0.7548, 0.8601], ["O", 0.2194, 0.6083, 0.0319], ["Si", 0.7421, 0.787, 0.4584], ["Mg", 0.3797, 0.1132, 0.2953], ["Si", 0.8234, 0.3422, 0.5568], ["Mg", 0.4845, 0.6783, 0.7579], ["Mg", 0.9858, 0.8918, 0.5017], ["Mg", 0.249, 0.3118, 0.3874], ["O", 0.5685, 0.1954, 0.3918], ["O", 0.5156, 0.0525, 0.8048], ["O", 0.5842, 0.4727, 0.9166], ["Si", 0.131, 0.9354, 0.3038], ["Mg", 0.1307, 0.5501, 0.9023], ["O", 0.5, 0.1714, 0.6233], ["O", 0.9101, 0.9168, 0.137], ["Si", 0.292, 0.705, 0.9683], ["O", 0.9682, 0.5944, 0.8666], ["O", 0.2556, 0.005, 0.6697], ["O", 0.8763, 0.0857, 0.7603], ["O", 0.7384, 0.3129, 0.1607], ["O", 0.8253, 0.2327, 0.47], ["Mg", 0.3425, 0.8671, 0.1949], ["Si", 0.3502, 0.8932, 0.656], ["O", 0.0681, 0.7245, 0.5812], ["O", 0.1346, 0.2013, 0.0105], ["O", 0.3326, 0.8221, 0.0295], ["Si", 0.1087, 0.0267, 0.6911], ["O", 0.8434, 0.6794, 0.4603], ["O", 0.3222, 0.4915, 0.2794], ["Si", 0.0839, 0.3213, 0.0677], ["Si", 0.8534, 0.5508, 0.4056], ["O", 0.8218, 0.8499, 0.7501], ["O", 0.8107, 0.6147, 0.704], ["O", 0.4081, 0.4323, 0.064], ["O", 0.734, 0.7221, 0.1225], ["O", 0.9614, 0.3679, 0.59], ["O", 0.3438, 0.53, 0.633]]}, "run_times": ["r²SCAN and HSE06 on the channel's crystal in our DFT code (4 atoms): 11 s on 16 vCPUs (Intel Xeon).", "melt, quench and vibrations of the glass with PET-MAD, 6 runs (117 atoms): 1,470 to 2,475 s each on 4 vCPUs (AMD EPYC, Intel Xeon).", "r²SCAN relaxation of the glass in our DFT code, 6 runs (117 atoms): 83 to 596 s each on 16 vCPUs (AMD EPYC, Intel Xeon).", "levels of the glass in our DFT code, once with HSE06 and twice with dielectric-dependent PBE0, 6 runs (117 atoms): 192 to 571 s each on 16 vCPUs (AMD EPYC, Intel Xeon).", "melt and quench of the insulator on the channel with PET-MAD, 10 runs (307 atoms): 1,361 to 2,527 s each on 16 vCPUs (AMD EPYC, Intel Xeon).", "r²SCAN relaxation of the stack in our DFT code, 10 runs (397 atoms): 345 to 885 s each on 16 vCPUs (AMD EPYC, Intel Xeon)."]}